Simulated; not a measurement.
{"property": "migration barrier, by several methods", "host": "Sc2O3", "host_structure": "bixbyite", "defect": "interstitial Cu", "charge": 1, "unpaired_electrons": 0, "definition": "The highest point of the lowest path that was found on which the guest can travel without end in at least one direction, counted from the defect's lowest form (a form is a relaxed local minimum), at a fixed charge and spin. As for diffusion in equilibrium, the path needn't pass through that form, though a guest that starts there has to get out of it first. The guest may take a host atom's site while that atom stays beside it (within 3.3 Å for the lowest form, unless the path has a lower one, and about 4.7 Å on the way, or 0.3 Å more in the larger cell). It leaves out the energy to form the defect, and any trapping at others. That path is r²SCAN's, for travel in all three dimensions. A rough first look in r²SCAN tried the charges +2, +1 and 0. This one was taken as the lowest of those over part of the gap. It needn't be the stable one at a given Fermi level.", "in_every_method": "The structures are r²SCAN's, in fixed supercells on the host's r²SCAN lattice, and the other methods' values are at those. A method shares the doubts of those that it builds on. There is no zero-point, thermal or spin–orbit term, and the two functionals have no added dispersion term. The values are for supercells with no spin polarisation, and a state with opposite moments on two parts of the defect can be lower. A charged cell has a uniform background, and no correction, which would nearly cancel in a barrier.", "check_against_measurements": "The only measured barriers of interstitials in oxides were of H, Li and He in TiO₂, SnO₂ and In₂O₃. The methods agreed far better with each other than with those. The search can miss a lower form or path, which no later method would mend, and a measured barrier can include trapping or be along a harder direction.", "methods": [{"method": "r²SCAN", "program": "dft", "how": "Plane-wave PAW DFT, on the host's r²SCAN lattice, with the supercell fixed and all atoms free. Forms were relaxed from many starts and joined by climbing-image elastic bands, in r²SCAN at 420 eV, in 80 sites with one mean-value k-point. The search then went on from its low forms and hops in 320 sites with the Γ point. In all it took 94 relaxations and 47 bands in r²SCAN. r²SCAN's barrier is from single points on the deciding structures, at 520 eV with one mean-value k-point. Those runs were made earlier, and aren't among the times below.", "known_error": "It missed 5 measured barriers in oxides by 0.42 eV on average (at worst 1.16 too low).", "barrier_eV": 0.15}, {"method": "HSE06", "program": "dft", "how": "r²SCAN's value, plus the change from r²SCAN to HSE06 in self-consistent single points, in 80 sites at 520 eV with one mean-value k-point.", "known_error": "It missed 5 measured barriers in oxides by 0.44 eV on average (at worst 1.17 too low).", "barrier_eV": 0.19}, {"method": "RPA+ on r²SCAN's orbitals", "program": "dft", "how": "r²SCAN's value, plus the change from r²SCAN to exact exchange with random-phase correlation and a local short-range correction, evaluated once on r²SCAN's orbitals. That is for the whole cell of 80 sites at 500 eV, without the cores' correlation, at the one k-point (½, ½, 0).", "known_error": "It missed 5 measured barriers in oxides by 0.47 eV on average (at worst 1.16 too low). Another k-point moved its change by up to 0.24 eV in a test with a small gap, and by 0.03 or less in four others.", "barrier_eV": 0.17, "each_run_with_its_scf": ["15.3 minutes on 32 vCPUs, with 20 GiB", "17.7 minutes on 32 vCPUs, with 20 GiB"]}, {"method": "RPA+ on HSE06's orbitals", "program": "dft", "how": "HSE06's value, plus the change from HSE06 to exact exchange with random-phase correlation and a local short-range correction, evaluated once on HSE06's orbitals. That is for the whole cell of 80 sites at 500 eV, without the cores' correlation, at the one k-point (½, ½, 0).", "known_error": "It missed 5 measured barriers in oxides by 0.47 eV on average (at worst 1.16 too low). Other k-points moved its change by up to 0.05 eV in five hops in Si and Ge.", "barrier_eV": 0.18, "each_run_with_its_scf": ["18.8 minutes on 32 vCPUs, with 23 GiB", "20.6 minutes on 32 vCPUs, with 23 GiB"]}, {"method": "CCSD(T) embedded in RPA+", "program": "dft", "how": "The value in RPA+ on HSE06's orbitals, plus the change when coupled cluster with singles, doubles and perturbative triples replaces it for 58 electrons on and around 1 Cu and 5 O, in the same cell and at the same k-point. It keeps about 8 to 11 virtual natural orbitals for each occupied one, with an MP2 correction for more. The rest of the crystal stays in RPA+.", "known_error": "It missed 5 measured barriers in oxides by 0.46 eV on average (at worst 1.13 too low). A larger region or more virtual orbitals moved it by up to 0.03 eV in five simple closed-shell hops.", "barrier_eV": 0.15, "each_run_with_its_scf_and_rpa": ["45.1 minutes on 32 vCPUs, with 39 GiB", "52.9 minutes on 32 vCPUs, with 40 GiB"]}], "warnings_in_those_runs": {"correlation_precision": "With these settings, the correlated method runs partly below double precision."}, "structures": {"about": "r²SCAN's places in the smaller cell, in Å, of the atoms near the change, at the minimum and then at the saddle, where like atoms are paired by nearness. The saddle needn't lie beside the minimum, so the arrows needn't show a single hop, and an atom's periodic image may be nearer to the guest than the place that is shown. A star marks CCSD(T)'s region.", "unit_cell_ang": [[9.835, 0.0, 0.0], [0.0, 9.835, 0.0], [0.0, 0.0, 9.835]], "supercell_ang": [[0.0, 9.835, 0.0], [9.835, 0.0, 0.0], [0.0, 0.0, -9.835]], "atoms": ["Cu* 0.00 0.00 0.00 → -1.32 -1.33 -0.69", "O* -3.19 -0.93 -0.83 → -3.21 -0.89 -0.85", "O* -0.83 -3.19 -0.93 → -0.80 -3.19 -0.97", "O* -1.26 -0.94 1.27 → -1.28 -0.91 1.26", "O* 1.27 -1.26 -0.94 → 1.29 -1.31 -0.92", "O* -0.94 1.27 -1.27 → -0.96 1.30 -1.29", "Sc -2.22 -2.22 -2.22 → -2.40 -2.41 -2.51", "O -0.85 1.74 1.40 → -0.86 1.78 1.40", "O 1.40 -0.85 1.74 → 1.42 -0.87 1.77", "O 1.74 1.40 -0.85 → 1.74 1.39 -0.84", "Sc 0.26 -2.39 0.61 → 0.40 -2.32 0.69", "Sc -2.40 0.62 0.25 → -2.30 0.75 0.28", "Sc 0.62 0.26 -2.40 → 0.58 0.23 -2.24", "O -0.93 -0.83 -3.20 → -0.98 -0.89 -3.15", "Sc -0.12 0.22 2.75 → -0.12 0.25 2.68", "Sc 0.23 2.75 -0.12 → 0.23 2.69 -0.13", "Sc 2.75 -0.12 0.22 → 2.69 -0.12 0.23", "O -3.52 -3.61 -1.30 → -3.53 -3.63 -1.30", "Sc -2.25 -4.35 0.22 → -2.21 -4.33 0.22"]}, "run_times": ["r²SCAN single point, in the DFT code, 2 runs (81 atoms): 10 to 11 s each on 16 vCPUs (AMD EPYC).", "HSE06 single point, in the DFT code, 2 runs (81 atoms): 39 to 43 s each on 16 vCPUs (AMD EPYC).", "RPA+ single point on r²SCAN's orbitals, in the DFT code, 2 runs (81 atoms): 918 to 1,066 s each on 32 vCPUs (AMD EPYC).", "RPA+ single point on HSE06's orbitals, in the DFT code, 2 runs (81 atoms): 1,128 to 1,238 s each on 32 vCPUs (AMD EPYC).", "CCSD(T) within RPA+ single point on HSE06's orbitals, in the DFT code, 2 runs (81 atoms): 2,707 to 3,178 s each on 32 vCPUs (AMD EPYC)."]}